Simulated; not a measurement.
{"formula": "HfFe4Ag", "space_group": "F-43m", "property": "electric field gradients and quadrupole couplings", "method": {"name": "r²SCAN", "program": "dft", "known_error": "In our tests on 74 crystals, none a known magnet or with a U, 83 quadrupole couplings lay typically 10% from the measured ones, but small ones can be far off, and in four salts with nearly degenerate d orbitals Fe's Mössbauer splittings were mostly 1.6 to 3 times too large."}, "notes": ["The gradients are for atoms at rest. Vzz is the tensor's principal value of largest size.", "Spin–orbit coupling is left out, which can move the gradients at and beside Hf. In our tests it moved some heavy elements' by next to nothing, and Bi's in Bi₂Se₃ by over half.", "The gradients are those of the magnetic state, whose order, uneven filling of the orbitals or slight distortion can give a site a gradient or an asymmetry that the structure's symmetry forbids. Where it makes a site's atoms differ, the largest is given.", "The remaining notes are on the crystal's structure and ground state.", "r²SCAN puts the magnetic metals Cr, Fe and Co too low in energy beside many of their compounds, so one that has been made can seem unstable, most of all where that element is among its competing phases.", "r²SCAN can give a metal moments that are too large, or that the real one lacks, and can choose the wrong order."], "structure": {"cell": {"a": 6.966}, "sites": [["Hf", "4a", 0, 0, 0], ["Fe", "16e", 0.6263, 0.6263, 0.6263], ["Ag", "4c", 0.25, 0.25, 0.25]], "relaxed_in": "r²SCAN", "starting_structure": "a calculated one from the Alexandria database"}, "values": {"sites": {"Hf": {"Vzz_1e21_V_per_m2": 0.0}, "Fe": {"Vzz_1e21_V_per_m2": -6.83, "asymmetry": 0.0, "Vzz_axis": "along ⟨111⟩"}, "Ag": {"Vzz_1e21_V_per_m2": 0.0}}}, "ground_state": {"method": "r²SCAN", "program": "dft", "energy_above_hull_meV_per_atom": 131, "magnetic_order": "ferrimagnetic"}, "notes_on_the_results": {"notes": ["Among the atoms of Fe, Vzz lies along 4 different directions.", "By Löwdin's projections, Fe's d orbitals hold 6.77 electrons, and dxy + dx²−y² − (dxz + dyz)/2 − dz² is −0.07, with z along the axis of Vzz. These counts move charge from anions to cations, so they compare only between sites with like neighbours, and to about 0.03 electron. A positive imbalance makes Vzz more positive, but uneven p orbitals, which aren't counted, often outweigh it."]}, "run_times": {"this_property": ["r²SCAN single point with electric field gradients (6 atoms, 17×17×17 k-mesh, spin-polarised): 31 s on 16 vCPUs (AMD EPYC).", "r²SCAN single point with electric field gradients (6 atoms, 13×13×13 k-mesh, spin-polarised): 49 s on 4 vCPUs (AMD EPYC).", "r²SCAN single point (6 atoms, 1,024 k-points, spin-polarised): 32 s on 4 vCPUs (AMD EPYC).", "Together these used 14 vCPU-minutes."]}}